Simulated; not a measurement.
{"title": "Fe dissolved in RhAl", "series": ["Fe in intermetallic compounds, on a host atom's site", "Guests in RhAl, on the Al site", "Guests in RhAl, on the Rh site"], "method": "Plane-wave PAW DFT in our DFT code, in a neutral periodic cell of the ideal crystal, of fixed size, at 0 K, with no zero-point energy or spin–orbit coupling. The learned potential PET-OMat-S 1.0 proposed starting structures, and gives none of the values. r²SCAN relaxed them with quicker settings: a 2×2×2 k-mesh, a smearing of 0.2 eV, coarser grids, larger cores for a host's late metals, and plane waves that fade out around 390 eV. r²SCAN's energies are single points at those structures, on a 8×8×8 mesh (interpolated from a coarser one) with that cutoff at 510 eV and a search for lower electronic and magnetic states, and are extrapolated from a smearing of 0.1 eV to none. PBEsol, RPBE and optB86b-vdW gave single points on the coarse mesh, with spin only where r²SCAN has moments and with those structures stretched to each one's own lattice, and take r²SCAN's correction for the mesh.", "definitions": "A solution energy is that of putting one guest atom in the crystal, and is positive where that costs energy. The guest comes from body-centred cubic Fe, whose atoms' moments, in μB, are 2.6 in r²SCAN, 2.1 in PBEsol, 2.2 in RPBE and 2.1 in optB86b-vdW. A removed host atom goes to a reservoir at either of two limits. Each is where the host meets that pure element (face-centred cubic Rh; face-centred cubic Al) or, if that comes first, where the other element's vacancies cost nothing. Each method has its own limits, which are named as in r²SCAN. These are outer bounds, which ignore antisites, the host's other compounds and any that the guest would form. A relaxation volume is by how much the defect would swell a free crystal, from the cell's pressure. The strain energy is roughly what that swelling would take off the solution energy, and hasn't been taken off. A route's highest saddle includes the making of any vacancy, and so is its activation energy in equilibrium, along its easiest direction. Routes and sites that aren't listed aren't compared, and may be lower.", "known_errors": "These solution energies haven't been checked against measurements. In compounds, activation energies were on average 51% off the measured ones, and 9 of 10 were too high. That misses our mark for the values. In tests, a final mesh 1.6 times as dense moved 9 solution energies by 0.03 eV on average (0.9% of their size, and 0.06 eV at most). Cells of twice the size moved 15 solution energies by 0.05 eV on average (1.4% of their size, and 0.19 eV at most). VASP in our DFT code's place moved 9 solution energies by 0.01 eV on average (0.3% of their size, and 0.03 eV at most).", "doubts": ["Some of these results are doubtful; see the notes after them."], "host": {"name": "RhAl", "structure": "CsCl type", "space_group": "Pm-3m (221)", "r²SCAN lattice constants, Å": [2.979, 2.979, 2.979], "r²SCAN bulk modulus, GPa": 213, "supercell": "108 sites, at least 12.64 Å from their images", "formation energy, eV per atom": {"r²SCAN": -1.16, "PBEsol": -1.09, "RPBE": -1.06, "optB86b-vdW": -1.07}, "r²SCAN mean Bader charges, e": {"Rh": -2.15, "Al": 2.15}, "r²SCAN chemical potentials, in eV from the pure elements'": {"Rh-rich (where Al vacancies cost nothing)": {"Rh": -0.2, "Al": -2.13}, "Al-rich (where Rh vacancies cost nothing)": {"Rh": -1.99, "Al": -0.34}}}, "sites": {"on the Rh site": {"solution energy, eV": {"against pure Rh": {"r²SCAN": 1.79, "PBEsol": 1.22, "RPBE": 1.34, "optB86b-vdW": 1.21}, "Rh-rich (where Al vacancies cost nothing)": {"r²SCAN": 1.59, "PBEsol": 1.22, "RPBE": 1.1, "optB86b-vdW": 1.09}, "Al-rich (where Rh vacancies cost nothing)": {"r²SCAN": -0.19, "PBEsol": -0.71, "RPBE": -0.48, "optB86b-vdW": -0.64}}, "agreement": "r²SCAN, PBEsol, RPBE and optB86b-vdW put its value against pure Rh from 1.21 to 1.79 eV, a spread of 32% of r²SCAN's value.", "in r²SCAN": {"guest's nearest atoms' distances, Å": {"Al": [2.52, 2.52, 2.52, 2.52, 2.52, 2.52, 2.52, 2.52], "Rh": [2.99, 2.99, 2.99, 2.99, 2.99, 2.99]}, "guest's Bader charge, e": -1.5, "guest's Bader volume, Å³": 17.3, "guest's moment, μB": 0.81, "relaxation volume, Å³": -3.2, "those distances in the perfect crystal, Å": {"Al": [2.58, 2.58, 2.58, 2.58, 2.58, 2.58, 2.58, 2.58], "Rh": [2.98, 2.98, 2.98, 2.98, 2.98, 2.98]}, "guest's distance from the site, Å": 0.0, "largest move of a host atom, Å": 0.06, "strain energy of the fixed cell, eV": 0.0, "atoms around the guest (x y z from it, Å)": "Al -1.46 -1.46 1.46; Al 1.46 -1.46 1.46; Al -1.46 1.46 -1.46; Al 1.46 -1.46 -1.46; Al 1.46 1.46 -1.46; Al -1.46 1.46 1.46; Al 1.46 1.46 1.46; Al -1.46 -1.46 -1.46; Rh 0.00 0.00 -2.99; Rh -2.99 0.00 0.00; Rh 2.99 0.00 0.00; Rh 0.00 -2.99 0.00; Rh 0.00 0.00 2.99; Rh 0.00 2.99 0.00"}}, "on the Al site": {"solution energy, eV": {"against pure Al": {"r²SCAN": 1.76, "PBEsol": 2.04, "RPBE": 1.74, "optB86b-vdW": 1.91}, "Rh-rich (where Al vacancies cost nothing)": {"r²SCAN": -0.37, "PBEsol": -0.14, "RPBE": -0.15, "optB86b-vdW": -0.11}, "Al-rich (where Rh vacancies cost nothing)": {"r²SCAN": 1.41, "PBEsol": 1.8, "RPBE": 1.43, "optB86b-vdW": 1.62}}, "agreement": "r²SCAN, PBEsol, RPBE and optB86b-vdW put its value against pure Al from 1.74 to 2.04 eV, a spread of 17% of r²SCAN's value.", "in r²SCAN": {"guest's nearest atoms' distances, Å": {"Rh": [2.59, 2.59, 2.59, 2.59, 2.6, 2.6, 2.6, 2.6], "Al": [2.96, 2.96, 2.97, 2.97, 2.97, 2.97]}, "guest's Bader charge, e": 0.68, "guest's Bader volume, Å³": 10.1, "guest's moment, μB": 3.27, "relaxation volume, Å³": 0.3, "those distances in the perfect crystal, Å": {"Rh": [2.58, 2.58, 2.58, 2.58, 2.58, 2.58, 2.58, 2.58], "Al": [2.98, 2.98, 2.98, 2.98, 2.98, 2.98]}, "guest's distance from the site, Å": 0.0, "largest move of a host atom, Å": 0.02, "strain energy of the fixed cell, eV": 0.0, "atoms around the guest (x y z from it, Å)": "Rh -1.50 -1.50 -1.50; Rh -1.50 1.50 1.50; Rh -1.50 -1.50 1.50; Rh -1.50 1.50 -1.50; Rh 1.50 -1.50 -1.50; Rh 1.50 1.50 -1.50; Rh 1.50 -1.50 1.50; Rh 1.50 1.50 1.50; Al 0.00 0.00 -2.96; Al 0.00 0.00 2.96; Al -2.97 0.00 0.00; Al 0.00 -2.97 0.00; Al 0.00 2.97 0.00; Al 2.97 0.00 0.00"}}}, "compared": {"Rh-rich (where Al vacancies cost nothing)": {"lowest of these sites": {"r²SCAN": "Al site", "PBEsol": "Al site", "RPBE": "Al site", "optB86b-vdW": "Al site"}, "each route's highest saddle over the guest on its lowest site, eV": {"by Rh vacancies": {"r²SCAN": 7.25, "PBEsol": 7.28, "RPBE": 6.34, "optB86b-vdW": 6.79}, "by Al vacancies": {"r²SCAN": 2.6, "PBEsol": 2.75, "RPBE": 2.42, "optB86b-vdW": 2.57}}, "lowest of these routes": {"r²SCAN": "by Al vacancies", "PBEsol": "by Al vacancies", "RPBE": "by Al vacancies", "optB86b-vdW": "by Al vacancies"}}, "Al-rich (where Rh vacancies cost nothing)": {"lowest of these sites": {"r²SCAN": "Rh site", "PBEsol": "Rh site", "RPBE": "Rh site", "optB86b-vdW": "Rh site"}, "each route's highest saddle over the guest on its lowest site, eV": {"by Rh vacancies": {"r²SCAN": 3.51, "PBEsol": 3.99, "RPBE": 3.5, "optB86b-vdW": 3.86}, "by Al vacancies": {"r²SCAN": 5.99, "PBEsol": 7.2, "RPBE": 5.92, "optB86b-vdW": 6.56}}, "lowest of these routes": {"r²SCAN": "by Rh vacancies", "PBEsol": "by Rh vacancies", "RPBE": "by Rh vacancies", "optB86b-vdW": "by Rh vacancies"}}}, "notes_on_the_results": {"doubts": ["The route by Rh vacancies has doubts, which its own record lists."]}, "run_times": ["r²SCAN relaxation of the perfect supercell, in our DFT code (108 atoms): 87 s on 16 vCPUs (AMD EPYC).", "r²SCAN single points at the full cutoff, on the fine mesh with a search for lower electronic states, and on the coarse mesh, in our DFT code, 3 runs (108 atoms): 34 to 50 s each on one H100.", "single points in PBEsol, RPBE, optB86b-vdW, in our DFT code, 3 runs (108 atoms): 10 to 28 s each on one H100.", "relaxations of a reference crystal or molecule in each functional, in our DFT code, 8 runs (1 to 2 atoms): 6 to 23 s each on 8 vCPUs (AMD EPYC, Intel Xeon).", "a search for single sites' forms with the learned potential PET-OMat-S 1.0, which only proposes structures, 2 runs (108 atoms): 55 to 56 s each on 4 vCPUs (AMD EPYC).", "r²SCAN relaxations of one site, in our DFT code, 2 runs (108 atoms): 170 to 258 s each on 8 vCPUs (AMD EPYC 9755, Intel Xeon Platinum 8488C)."]}